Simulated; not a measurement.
{"formula": "Pb4SeBr6", "space_group": "Imm2", "property": "orbital make-up of the electronic states", "method": {"name": "r²SCAN+rVV10, with Löwdin's projections of the states", "program": "our DFT code", "known_error": "In our tests on 61 crystals, our DFT code and VASP agreed within 0.05 eV on a centre and 1 point on a share nine times in ten, but another choice of orbitals often changes a share by 10 to 60% of itself, and typically moves a centre by 0.1 eV, or by 0.3 for an early metal's d and 0.7 for a metal's p."}, "notes": ["Our DFT code projects the states on free atoms' orbitals, made orthogonal by Löwdin's method, and our own script averages over energy, so counts and shares are approximate.", "A shell's centre is the mean energy of the middle 80% of its filled states, over all its element's atoms, and its marks are the means around their 10% and 90% points. Its count includes its share of the bonds, so a formally empty shell has one too.", "Energies are from the valence-band top, and states are counted down to −17 eV. A shell may have gaps between its marks, so its centre is a mean and needn't be a level. Weight in a distant band can pull a mark far out, and the centre too.", "The shares of the highest filled and the lowest empty state are means over any states that are degenerate with them. Those within 0.3 eV can differ, since a flatter band nearby can outweigh that state.", "The rest of the states lies in shells that aren't named, such as most elements' outer s, or in no orbital, as between the atoms.", "These states are calculated without spin–orbit coupling, which would split Br 4p, Pb 6p and Se 4p.", "The remaining notes are on the crystal's structure and ground state.", "Without spin–orbit coupling, the gap in r²SCAN+rVV10 of a halide of Tl or Pb is typically about 10% too narrow.", "With spin–orbit coupling a gap in r²SCAN+rVV10 is usually too narrow, so it needn't be nearer the real one than the gap without."], "values": {"filled_shells": {"Pb 6s": {"electrons_per_atom": 2.0, "centre_eV": -6.92, "lower_mark_eV": -8.3, "upper_mark_eV": -1.5}, "Pb 6p": {"electrons_per_atom": 1.4, "centre_eV": null, "lower_mark_eV": null, "upper_mark_eV": -0.9}, "Se 4p": {"electrons_per_atom": 4.6, "centre_eV": -0.83, "lower_mark_eV": -4.3, "upper_mark_eV": -0.1}, "Br 4p": {"electrons_per_atom": 5.4, "centre_eV": -2.21, "lower_mark_eV": -4.0, "upper_mark_eV": -1.1}}, "shares_within_0.3_eV_of_the_valence_band_top_percent": {"Se 4p": 66, "Br 4p": 19, "Pb 6p": 9, "Pb 6s": 5, "the rest": 1}, "shares_within_0.3_eV_of_the_conduction_band_bottom_percent": {"Pb 6p": 79, "Br 4p": 6, "Se 4p": 3, "Pb 6s": 1, "the rest": 12}, "shares_of_the_highest_filled_state_percent": {"Se 4p": 80, "Br 4p": 17, "Pb 6p": 2, "the rest": 1}, "shares_of_the_lowest_empty_state_percent": {"Pb 6p": 81, "Br 4p": 4, "Se 4p": 2, "Pb 6s": 1, "the rest": 13}}, "structure": {"cell": {"a": 4.332, "b": 15.765, "c": 9.859}, "sites": [["Pb", "2a", 0, 0, 0], ["Pb", "2b", 0, 0.5, 0.0315], ["Pb", "4d", 0, 0.2452, 0.7776], ["Se", "2a", 0, 0, 0.7147], ["Br", "4d", 0, 0.1189, 0.2949], ["Br", "4d", 0, 0.3102, 0.078], ["Br", "4d", 0, 0.3629, 0.4687]], "relaxed_in": "r²SCAN+rVV10", "starting_structure": "a calculated one from the Materials Project"}, "ground_state": {"method": "r²SCAN+rVV10", "program": "our DFT code", "energy_above_hull_meV_per_atom": 28, "magnetic_order": "none"}, "notes_on_the_results": {"notes": ["Part of Pb 6p lies far down, among the s bands, which pull its lower mark down to −13.5 eV, and can pull its centre too, which comes out at −3.78 eV, so neither is given as a value."]}, "run_times": {"this_property": ["Our DFT code, r²SCAN+rVV10 single point with density of states (11 atoms, 7×7×7 k-mesh, 14×14×14 k-mesh for the density of states): 1.8 min on 16 vCPUs (AMD EPYC)."]}}